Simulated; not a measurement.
{"step": "Ru(cymene)(chd)* → Ru(cyclo[C(C(CH3)2)CHCHC(CH3)CHCH])(chd)* + H*", "covered_by": "O*, 12 in the cell, or 7.5 a nm²", "abbreviations": {"cymene": "p-cymene, C10H14", "chd": "1,3-cyclohexadiene, C6H8"}, "face": "Ru(0001)", "about": "Part of a network of reactions for the thermal atomic layer deposition of Ru on itself. The slab was cut from the crystal at rev-vdW-DF2's lattice (a = 2.711, c = 4.276 Å), and is 6.4 Å thick, with its lowest 50% of atoms held. In rev-vdW-DF2's tests of this slab with Cl, CO and an adatom, a finer k-mesh than the energies' moved an energy of adsorption by up to 0.01 eV (0.5%), a wider cell (where the site was the same) by 0.01 eV (0.6%), and more held layers by 0.07 eV (3.3%), where the percentages are of those energies' mean size.", "method": "Plane-wave PAW DFT in our DFT code. rev-vdW-DF2 made the structures and vibrations, from starts that learned potentials proposed, and r²SCAN+rVV10, optB88-vdW and RPBE are single points on those structures. optB88-vdW is close kin to rev-vdW-DF2, so their agreement shows little. RPBE has no dispersion, so it binds large fragments too weakly, to the slab and to each other. A star marks what is adsorbed. Energies are electronic, with no zero-point energy unless they say so. PET-MAD ran with D3 dispersion. The slab is Ru100, with its lowest 50 atoms held, in a cell of 1.59 nm² by 27.5 Å, with a dipole correction. Its k-mesh is 2×2 shifted for structures and 3×3 shifted for energies, which are extrapolated from a Gaussian smearing of 0.2 eV. Each energy had a search for lower electronic states. rev-vdW-DF2's also tested for a magnet, and the other methods have spin only where it found one. In a bond or a structure the slab's atoms are marked (s) and the layer's (l), and z is from the slab's highest atom under the layer alone. Atoms count as bonded within 1.22 times the sum of their covalent radii plus 0.1 Å, and hollows of different stacking aren't told apart. Wavenumbers are with the slab held still, so by the reduced mass the stretch of a bond to one of its atoms is too low, by up to about half where that atom is much the lighter. The layer is held still too, so the stretch of a heavy atom's bond to one of its light atoms can be several times too low. The layer's copies are spectators, and whatever the equation names is added to them. Every structure has that same count, which stay whole on the slab but are arranged anew, and its energy is taken against the layer alone, as its own search arranged it, which needn't be the lowest way. What is added can squeeze the spectators into the rest of a small cell, which can cost more than on a wide face at this coverage. Only a metal atom that is added, bare or in a complex, may bond to spectators, and not if one of its ligands is their like. Any other bond to one counts as another species, and so as another step. Whether such a layer would form, or last at a process's temperature, isn't tested here. Each reactant and product is at its lowest found, in a cell of its own with the whole layer. But Ru(cymene)(chd)* was sought by landing the free molecule, so a lower form may lie behind a barrier. A path may pass through such a form, and the values still count from the given one.", "the_layer_alone_in_rev-vdW-DF2": {"copies_by_their_bonds": {"O to 3 Ru": 12}}, "search": "The learned potential PET-MAD began 18 scans and 40 guesses with the bonds half made, tried tops in 64 further arrangements of the spectators, and refined the lowest. DFT tried 3 of its lowest paths, and a lower one may exist. Moves between sites, of the spectators too, are taken to be faster than the step.", "known_errors": ["Against 15 barriers of small molecules on Ru, Rh, Ir and NiAl, derived from measurements (three are those of functionals that match molecular beams, one of them RPBE), the mean absolute error was 0.41 eV (46% of the mean size) in rev-vdW-DF2, 0.50 (55%) in r²SCAN+rVV10, 0.35 (39%) in optB88-vdW and 0.16 (18%) in RPBE. On average rev-vdW-DF2 put the 7 from the gas 0.56 eV (77%) too low, the 5 splittings on the surface 0.29 eV (31%) too low and the 3 recombinations 0.28 eV (22%) too high. In rev-vdW-DF2, 29 differences between them of over 0.2 eV (0.87 on average) were 58% off, and 86% had the right sign. So rev-vdW-DF2 missed our pass mark (0.2 eV and 25%, with differences under 50% off and 85% right in sign). RPBE met it. Trends between faces are barely tested. No measured case had a halogen, a precursor or a large ligand, or was on Mo or a silicide.", "In all 26 whole reactions that were checked against tabulated enthalpies (of metal halides, carbonyls and RuO₄), all four methods put the way from the gaseous precursor to the film too far uphill, by a mean 1.6 to 1.9 eV a molecule (47% to 57% of the mean size). Their spread doesn't show this error, and how it's shared among the steps is unknown.", "That check is of clean faces. Among spectators only two values were checked, water's binding among O on Ru and CO's barrier to burning among O on Rh (with 0.44 of a layer, against the measured 0.5), and the mean absolute error was 0.18 eV (20% of the mean size) in rev-vdW-DF2, 0.33 (37%) in r²SCAN+rVV10, 0.18 (21%) in optB88-vdW and 0.27 (30%) in RPBE. These are too few for a pass.", "A lower arrangement may exist. A fragment that is no step's reactant has seldom had such a start.", "Of 161 random states and tops on covered faces, a search twice as long from another seed found one lower by over 0.1 eV for 29 (18%), by 1.12 eV at most, and only a higher one for 25. It found one for 1 of the 2 that had none.", "In 14 random cases with no spin in the narrower cells, VASP's r²SCAN+rVV10 gave the saddles' heights over their two ends within 0.008 eV of this program's on average (1.0% of their mean size), and 0.04 eV at worst."], "outcome": "The top is a saddle that was converged on DFT's forces, with a negative curvature along its mode. DFT relaxations from its two sides gave the structures before and after it. Those could stop at 0.05 eV/Å, so either may be a shelf and no true minimum.", "top_above_the_reactants_eV": {"covered": {"rev-vdW-DF2": 0.68, "r²SCAN+rVV10": 0.76, "optB88-vdW": 0.75, "RPBE": 1.34, "range": "0.66 eV, 75% of their mean size (0.08 eV without RPBE)"}, "clean": {"rev-vdW-DF2": 0.25, "r²SCAN+rVV10": 0.25, "optB88-vdW": 0.34, "RPBE": 0.44}}, "top_above_the_free_molecule_eV": {"covered": {"rev-vdW-DF2": -0.57, "r²SCAN+rVV10": -0.76, "optB88-vdW": -0.8, "RPBE": 1.4, "range": "2.20 eV, 249% of their mean size (0.23 eV without RPBE)", "signs": "differ, but only by RPBE's"}, "clean": {"rev-vdW-DF2": -1.58, "r²SCAN+rVV10": -2.09, "optB88-vdW": -1.42, "RPBE": 1.48}}, "rise_of_the_top_from_the_clean_face_eV": {"rev-vdW-DF2": 1.01, "r²SCAN+rVV10": 1.33, "optB88-vdW": 0.62, "RPBE": -0.08, "range": "1.41 eV, 186% of their mean size (0.71 eV without RPBE)", "signs": "differ, but only by RPBE's"}, "rates": {"about": "By transition-state theory, at kT/h over the highest in free energy of the top and the two sides, with no tunnelling, diffusion or count of equivalent paths. Where two fragments meet, a constant is per site, and is to be multiplied by both coverages. The adsorbate's atoms vibrate harmonically on a rigid slab, with imaginary modes and those under 50 cm⁻¹ raised to that, which understates the entropy of what is loosely bound. They leave out the layer's own vibrations and the entropy of its arrangements. The products apart have no energy here, so no rise to them is counted.", "°C": [200, 300, 400], "forward": {"rev-vdW-DF2_zero_point_change_to_the_top_eV": -0.2, "rev-vdW-DF2_prefactor_over_the_top_at_300_°C_per_s": "3.1e+12", "log10_rate_constant_per_s": {"rev-vdW-DF2": [7.3, 8.3, 9.0], "r²SCAN+rVV10": [6.5, 7.6, 8.4], "optB88-vdW": [6.5, 7.6, 8.4], "RPBE": [0.3, 2.5, 4.0], "range": [7.0, 5.8, 5.0], "range_without_RPBE": [0.8, 0.7, 0.6]}}, "from_the_gas": {"about": "Of an ideal gas that is trapped at every collision, and then either leaves or takes this step, on 15 sites a nm². It assumes a free way to where the path begins, which may be a ready hole in the layer, so the real chance may be orders of magnitude lower.", "collisions_per_site_and_s_at_10_Pa": [4500.0, 4100.0, 3800.0], "log10_chance_per_collision_if_the_way_in_is_free": {"rev-vdW-DF2": [0.0, -0.1, -0.4], "r²SCAN+rVV10": [0.0, 0.0, 0.0], "optB88-vdW": [0.0, 0.0, 0.0], "RPBE": [-19.4, -16.8, -15.0], "range": [19.4, 16.8, 15.0], "range_without_RPBE": [0.0, 0.1, 0.4]}}}, "in_rev-vdW-DF2": {"apart": {"Ru(cymene)(chd)*": "it lies clear of the slab"}, "along_the_path": {"before": {"eV_against_the_top_on_the_structures_mesh": -0.6, "parting_C12–H13_Å": 1.12, "bonded": "no bond to the slab"}, "top": {"eV_against_the_top_on_the_structures_mesh": 0.0, "parting_C12–H13_Å": 1.74, "bonded": "H to 1 Ru"}, "after": {"eV_against_the_top_on_the_structures_mesh": -0.28, "parting_C12–H13_Å": 2.71, "bonded": "H to 3 Ru"}}, "at_the_top": {"bonds_to_the_slab_Å": {"H13–Ru(s)": [1.79]}, "own_bonds_Å": {"Ru1–C6": 2.25, "C2–C6": 1.5, "Ru1–C7": 2.26, "C6–C7": 1.43, "Ru1–C9": 2.22, "C7–C9": 1.41, "Ru1–C11": 2.26, "C9–C11": 1.44, "C11–C12": 1.44, "C12–C14": 1.5, "C12–C18": 1.5, "Ru1–C22": 2.22, "C11–C22": 1.45, "Ru1–C24": 2.26, "C6–C24": 1.43, "C22–C24": 1.41, "Ru1–C26": 2.15, "Ru1–C28": 2.15, "C26–C28": 1.43, "Ru1–C30": 2.17, "C28–C30": 1.43, "C30–C32": 1.52, "C32–C35": 1.54, "Ru1–C38": 2.17, "C26–C38": 1.43, "C35–C38": 1.52}, "bader_charge_e": 0.53, "bader_charges_e": {"Ru1": 0.66, "C2": 0.04, "C6": -0.04, "C7": -0.05, "C9": -0.06, "C11": -0.05, "C12": -0.0, "C14": 0.02, "C18": 0.01, "C22": -0.12, "C24": -0.07, "C26": -0.1, "C28": -0.1, "C30": -0.11, "C32": 0.06, "C35": 0.06, "C38": -0.11}, "work_function_eV": {"the_layer_alone": 6.06, "with_it": 4.35}, "wavenumbers_cm-1": "684i 29 30 40 48 54 58 69 104 117 140 146 153 166 174 191 213 236 256 302 317 344 361 368 372 387 424 428 449 451 468 516 538 552 561 608 625 656 663 781 784 811 826 837 845 860 875 895 897 905 914 923 933 966 971 977 980 981 993 1004 1006 1054 1086 1091 1103 1128 1155 1161 1188 1202 1215 1222 1242 1276 1299 1314 1328 1337 1349 1360 1363 1388 1392 1406 1415 1418 1420 1428 1429 1434 1445 1449 1452 1464 1479 1518 2892 2907 2912 2916 2938 2943 2965 2990 2997 2998 3032 3037 3038 3039 3048 3069 3082 3085 3090 3107 3124", "to_the_nearest_spectators_Å": ["H23–O(l) 2.30", "H20–O(l) 2.67", "H17–O(l) 2.71"], "structure_Å": "Ru1 0.00 0.00 5.15; C2 -0.93 3.05 3.94; H3 -0.01 3.59 4.18; H4 -1.66 3.19 4.75; H5 -1.36 3.50 3.03; C6 -0.66 1.59 3.70; C7 -1.71 0.63 3.81; H8 -2.71 0.95 4.10; C9 -1.45 -0.74 3.64; H10 -2.27 -1.45 3.82; C11 -0.15 -1.25 3.28; C12 0.11 -2.65 3.16; H13 0.18 -2.80 1.42; C14 -0.99 -3.64 3.43; H15 -1.95 -3.36 2.96; H16 -1.16 -3.72 4.52; H17 -0.72 -4.64 3.07; C18 1.49 -3.21 3.37; H19 2.30 -2.54 3.06; H20 1.61 -4.17 2.86; H21 1.62 -3.40 4.45; C22 0.89 -0.25 3.13; H23 1.91 -0.56 2.91; C24 0.62 1.13 3.30; H25 1.44 1.84 3.19; C26 -0.41 0.64 7.16; H27 -1.12 1.45 7.35; C28 0.96 0.90 6.84; H29 1.33 1.93 6.78; C30 1.73 -0.23 6.45; H31 2.72 -0.04 6.03; C32 1.57 -1.55 7.18; H33 2.01 -2.36 6.57; H34 2.16 -1.52 8.12; C35 0.09 -1.86 7.48; H36 -0.07 -2.03 8.57; H37 -0.23 -2.79 6.99; C38 -0.81 -0.73 7.02; H39 -1.89 -0.93 7.07; Ru(s) -0.68 -2.21 -0.03; O(l) 3.21 -1.32 1.17; O(l) 0.62 -5.99 1.18; O(l) -2.11 -6.01 1.20"}}, "notes": ["Ru(cymene)(chd)* is bound differently on the clean face (C to 1 Ru (×3); H to 1 Ru), so the two faces' values are of unlike states."], "doubts": ["The barrier to getting through the layer from the gas has no estimate here, and may be what limits this step.", "Some of these results are doubtful; see the notes after them."], "notes_on_the_results": {"doubts": ["Ru(cymene)(chd)* has no bond to the surface, but a Bader charge of +0.57 e in rev-vdW-DF2. The energy of such a transfer of charge depends on the cell's area, and these functionals tend to overstate it."]}, "run_times": ["a search for a fragment's layers with the learned potential PET-MAD (137 atoms): 3,325 s on 16 vCPUs (AMD EPYC).", "anneals by molecular dynamics, and relaxations with a learned potential, and not DFT (112 atoms): 113 s on one shared H100.", "relaxations with a learned potential, and not DFT (112 atoms): 1 s on one shared H100.", "rev-vdW-DF2 relaxation of a slab in our DFT code, 4 runs (112 atoms): 83 to 99 s each on 16 vCPUs (AMD EPYC).", "rev-vdW-DF2 single point on a slab in our DFT code, with a search for lower electronic states, 3 runs (112 atoms): 66 to 700 s each on 16 vCPUs (AMD EPYC).", "a search for a fragment's poses with the learned potential PET-MAD (139 atoms): 688 s on 16 vCPUs (AMD EPYC).", "a search for a step's saddles with the learned potential PET-MAD, 2 runs (139 to 151 atoms): 743 to 3,348 s each on 16 vCPUs (AMD EPYC, Intel Xeon).", "a search for a fragment's poses among spectators with the learned potential PET-MAD (151 atoms): 557 s on 16 vCPUs (AMD EPYC).", "rev-vdW-DF2 search for a saddle and its ends in our DFT code, with the learned potential PET-MAD choosing the steps (151 atoms): 4,025 s on 16 vCPUs (AMD EPYC).", "r²SCAN+rVV10 single point on a slab in our DFT code, with a search for lower electronic states, 2 runs (112 to 151 atoms): 411 to 532 s each on 16 vCPUs (AMD EPYC).", "optB88-vdW single point on a slab in our DFT code, with a search for lower electronic states, 2 runs (112 to 151 atoms): 93 to 231 s each on 16 vCPUs (AMD EPYC).", "RPBE single point on a slab in our DFT code, with a search for lower electronic states, 2 runs (112 to 151 atoms): 111 to 486 s each on 16 vCPUs (AMD EPYC, Intel Xeon).", "a run of our DFT code that needed more memory (151 atoms): 1,483 s on 16 vCPUs (Intel Xeon).", "rev-vdW-DF2 single point on a slab in our DFT code, with a search for lower electronic states (151 atoms): 586 s on 32 vCPUs (AMD EPYC).", "rev-vdW-DF2 force constants of an adsorbate by finite differences in our DFT code, 7 runs (151 atoms): 2,247 to 3,570 s each on 16 vCPUs (AMD EPYC, Intel Xeon)."]}